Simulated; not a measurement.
{"formula": "KAgSe", "space_group": "P4/nmm", "property": "surface energy and band edges", "of": {"face": "(1 0 0)", "termination": "KAgSe, with KAgSe at 2.23 Å beneath it as cut"}, "method": {"name": "r²SCAN+rVV10 on a slab, with HSE06 for the band edges that are marked so", "program": "dft", "known_error": "In our tests on ten faces, ionisation energies were on average 0.4 eV off in HSE06 and 0.8 in r²SCAN, and up to 1.1 and 1.7 too low (MgO), and seven faces' affinities 0.3 and 0.4 eV off on average, and up to 0.9 and 1.2; the surface energy is untested."}, "notes": ["The band edges are the crystal's own, and leave out the face's states in the gap.", "The cut breaks 11.7 K–Se (3.29 Å) and 5.9 Ag–Se (2.79 Å) bonds per nm², besides 5.9 Ag–Ag (3.16 Å) and 5.9 K–Ag (3.43 Å) contacts, for the two new faces together.", "The slab is bare and stoichiometric. A learned potential (PET-OMat) chose its cut and starting positions, from which r²SCAN+rVV10 relaxed it, with its middle held. A reconstruction may have been missed.", "The remaining notes are on the crystal's structure and ground state.", "A real form can lie above another if it is made at high pressure or temperature. DFT can also misrank two forms, as r²SCAN puts rutile above anatase, and hcp Co above bcc.", "r²SCAN+rVV10 puts Cu's and Ag's filled d levels too high, so such a compound's gap is typically 0.6 to 1.1 eV too narrow, and can close."], "caution": "The crystal's structure or ground state is in some doubt; see the notes after the results.", "structure": {"origin_choice": 2, "cell": {"a": 4.463, "c": 7.643}, "sites": [["K", "2c", 0.25, 0.25, 0.34], ["Ag", "2a", 0.75, 0.25, 0], ["Se", "2c", 0.25, 0.25, 0.7808]], "relaxed_in": "r²SCAN+rVV10", "starting_structure": "a measured one from the Crystallography Open Database", "slab": {"atoms": 30, "thickness_A": 22.3, "surface_cell": {"a": 4.46, "b": 7.64, "gamma": 90.0}}}, "values": {"surface_energy_J_per_m2": 0.52, "ionisation_energy_eV": 3.95, "electron_affinity_eV": 3.04, "ionisation_energy_hse06_eV": 4.25, "electron_affinity_hse06_eV": 2.82, "gap_at_face_eV": 0.65, "filled_surface_states_above_valence_top_eV": 0.27, "tensile_surface_stress_averaged_over_directions_N_per_m": 0.1, "outer_atoms_move_out_from_slab_middle_A": {"K": 0.13, "Ag": -0.39, "Se": 0.03}}, "ground_state": {"method": "r²SCAN+rVV10", "program": "dft", "energy_above_hull_meV_per_atom": 8, "magnetic_order": "none"}, "notes_on_the_results": {"notes": ["Another cut of this face gives 0.58 J/m².", "The remaining notes are on the crystal's structure and ground state.", "The crystal lies 8 meV per atom above another structure of this formula, one built by analogy with a form of KCuSe, in space group P6_3/mmc."]}, "run_times": {"this_property": ["The learned potential PET-OMat, first guess at the structure, which DFT may not use (6 atoms): 11 s on 4 vCPUs (Intel Xeon).", "The learned potential PET-OMat, screening and relaxations of candidate slabs, 3 runs (at most 128 atoms): from 57 s (1 face) to 4.0 min (12 faces) on 16 vCPUs, summing to 6.8 min.", "r²SCAN+rVV10 relaxation in a fixed cell (12 atoms, 25 k-points, cell with vacuum, 4 steps): 17 s on 4 vCPUs (AMD EPYC).", "r²SCAN+rVV10 relaxation in a fixed cell, 7 runs (cell with vacuum): from 10 s (18 atoms, 25 k-points, 2 steps) to 95 s (84 atoms, 6 k-points, 6 steps) on 16 vCPUs (AMD EPYC), summing to 5.3 min.", "r²SCAN+rVV10 single point, 8 runs: from 9 s (6 atoms, 245 k-points) to 27 s (12 atoms, 132 k-points) on 4 vCPUs (AMD EPYC), summing to 2.4 min.", "r²SCAN+rVV10 single point, 8 runs (cell with vacuum): from 10 s (18 atoms, 28 k-points) to 85 s (84 atoms, 12 k-points) on 16 vCPUs (AMD EPYC), summing to 5.2 min.", "r²SCAN+rVV10 single point with band energies, 4 runs (cell with vacuum): from 17 s (18 atoms, 49 k-points, bands at 23 k-points) to 3.9 min (84 atoms, 12 k-points, bands at 17 k-points) on 16 vCPUs (AMD EPYC), summing to 8.2 min.", "r²SCAN+rVV10 single point with band energies, 2 runs (6 atoms, bands at 1 k-point): 8 s (108 k-points) and 8 s (128 k-points) on 4 vCPUs (AMD EPYC).", "HSE06 single point, 5 runs: from 8 s (6 atoms, 108 k-points) to 6.6 min (60 atoms, 6 k-points, cell with vacuum) on 16 vCPUs (AMD EPYC), summing to 10 min.", "Together these used 9.7 vCPU-hours.", "These runs were for 4 cuts of its faces together."]}}